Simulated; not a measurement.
{"formula": "CuP2", "space_group": "P2_1/c", "property": "relaxed structure and ground state", "method": {"name": "RPBE", "program": "dft", "in_general": "The crystal is relaxed with density functional theory in a plane-wave PAW code, using RPBE, a GGA functional, with spin. DFT starts from a learned potential's guess (PET-MAD or PET-OMat) where that lies near the starting structure, and from the starting structure too where the guess goes far. A few collinear magnetic orders are tried wherever a moment survives, and the relaxation keeps the starting symmetry unless such an order lowers it. All this is at 0 K, for perfectly ordered crystals, without zero-point energy, spin–orbit coupling, a Hubbard U or long-range dispersion forces."}, "structure": {"cell": {"a": 5.864, "b": 4.877, "c": 7.623, "beta": 112.53}, "sites": [["Cu", "4e", 0.1491, 0.0377, 0.4205], ["P", "4e", 0.2471, 0.722, 0.6999], ["P", "4e", 0.4073, 0.1143, 0.0812]], "relaxed_in": "RPBE", "starting_structure": "a measured one from the Crystallography Open Database", "before_relaxation": {"space_group": "P2_1/c", "cell": {"a": 5.802, "b": 4.807, "c": 7.525, "beta": 112.68}, "sites": [["Cu", "4e", 0.1435, 0.0395, 0.4158], ["P", "4e", 0.2493, 0.7212, 0.6989], ["P", "4e", 0.4066, 0.1147, 0.0805]]}}, "values": {"volume_Å3_per_atom": 16.78, "density_g_per_cm3": 4.14, "formation_energy_eV_per_atom": -0.105, "band_gap_eV": 0.84, "least_direct_gap_eV": 0.89, "magnetic_order": "none"}, "measured": ["Measured at an unlisted temperature: a = 5.802 Å, b = 4.807 Å, c = 7.525 Å and β = 112.68° (Acta Chemica Scandinavica 19, 229, 1965; COD 1541349). The relaxed volume is 4.0% larger. In the measured cell, the relaxed fractional coordinates put every atom within 0.04 Å of its measured place."], "notes_on_the_results": {"notes": ["Relaxed CuP₂: space group P2_1/c, 12 atoms in the primitive cell, 16.78 Å³ per atom, 4.14 g/cm³", "Neighbours: Cu has 4 P at 2.29 to 2.51 Å and 1 Cu at 2.51 Å [CuP₄, with angles of 96 to 119°]. P1 has 2 P at 2.22 and 2.25 Å and 3 Cu (1 at 2.35, 1 at 2.45 and 1 at 2.51 Å). P2 has 3 P (1 at 2.22, 1 at 2.23 and 1 at 2.25 Å) and 1 Cu at 2.29 Å.", "Formation energy: −0.105 eV per atom, from fcc Cu (space group Fm-3m) and black P (space group Cmce; measured enthalpies start from red P or else from white P, which lies higher).", "Magnetism: no moments survive from a start with parallel spins.", "Band gap (RPBE): 0.84 eV, indirect, from a point near k = (0, 0.33, 0) to a point near k = (0.08, 0, 0.19). The least direct gap is 0.89 eV, at a point near k = (0.01, 0, 0.19). Here k is in the reciprocal axes of the conventional cell."]}, "run_times": {"this_calculation": ["RPBE single point, 2 runs (12 atoms): 7 s (48 k-points, spin-polarised) and 13 s (200 k-points) on 4 vCPUs (AMD EPYC).", "RPBE relaxation (12 atoms, 48 k-points, 8 steps): 10 s on 4 vCPUs (AMD EPYC).", "RPBE single point with band energies (12 atoms, 120 k-points, bands at 200 k-points): 9 s on 16 vCPUs (AMD EPYC).", "RPBE single point with band energies, 2 runs (12 atoms, 120 k-points): 8 s (bands at 15 k-points) and 12 s (bands at 50 k-points) on 4 vCPUs (AMD EPYC).", "Together these used 5.7 vCPU-minutes."]}}